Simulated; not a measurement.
{"formula": "MnAlGe", "space_group": "P4/nmm", "property": "dilute substitutional solute", "of": {"solute": "Cr"}, "method": {"name": "r²SCAN supercell, relaxed in a fixed cell and corrected for its strain", "program": "dft", "known_error": "In pure non-magnetic metals, plain r²SCAN missed 22 measured heats of solution by 0.13 eV on average and up to 0.5, 32 changes of volume by 0.6 Å³ and up to 3.8, with transition metals' the worst, and 18 bindings with a vacancy by 0.07 eV and up to 0.2, and all three heats at saturation were 0.3 to 0.7 eV too high; no compound was checked; no magnet was checked in this functional."}, "notes": ["One atom of Cr took the place of one of Mn or Al or Ge in a ferromagnetic supercell of 48 atoms that repeats every 9.8 Å, and the atoms were relaxed in the fixed cell. Each of three unlike sites was calculated.", "The remaining notes are on the crystal's structure and ground state.", "r²SCAN can give a metal moments that are too large, or that the real one lacks, and can choose the wrong order."], "values": {"replaces": "Mn", "heat_of_solution_from_its_element_eV": -0.33, "chemical_potential_of_the_replaced_atom_for_that_heat_from_its_element_eV": -0.49, "heat_of_solution_at_saturation_eV": -0.02, "change_of_volume_Å3_per_solute_atom": 0.6, "solute_moment_μB": 1.8}, "structure": {"origin_choice": 2, "cell": {"a": 3.859, "c": 5.981}, "sites": [["Mn", "2a", 0.75, 0.25, 0], ["Al", "2c", 0.25, 0.25, 0.2997], ["Ge", "2c", 0.25, 0.25, 0.7182]], "relaxed_in": "r²SCAN", "starting_structure": "a measured one from the Crystallography Open Database"}, "ground_state": {"method": "r²SCAN", "program": "dft", "energy_above_hull_meV_per_atom": 20, "magnetic_order": "ferromagnetic"}, "notes_on_the_results": {"notes": ["Its heat of solution on Mn is −0.33 eV, counted from antiferromagnetic bcc Cr (space group Im-3m), so dissolving it gives off heat. That is for the growth of the host that favours the solute most, with a chemical potential, counted from the element at 0 K, of −0.49 eV for Mn, in equilibrium with solid MnAl from the Materials Project and solid Mn₃Al₅ from Alexandria. The heat would be 0.32 eV on Al and 1.14 eV on Ge, in the growth that favours each. So those differences needn't be site preferences. The Cr prefers the site of Mn to that of Al by 0.83 eV where the host is grown poorest in Mn or Ge, and the site of Mn to that of Al by 0.47 eV where it is poorest in Al. At saturation the heat on Mn is −0.02 eV, with chemical potentials, counted from the elements at 0 K, of −0.29 eV for Cr and −0.48 eV for Mn, in equilibrium with solid MnAl from the Materials Project and solid CrAl (structure by analogy). That heat depends on how stable solid CrAl really is, for which only a predicted structure was used. With little or no cost even then, it may dissolve far beyond the dilute limit, or form a compound that isn't listed. r²SCAN puts the magnetic metal Cr too low in energy beside many of its compounds, so a heat that is counted from it may be some tenths of an eV too high, above all where the solute loses its moment.", "With the Cr on Mn, relaxing moves the nearest atoms: 4 Ge by 0.03 Å inwards; 4 Al by 0.01 Å inwards; 4 Mn by 0.03 Å outwards. The Cr stays on the site, and as nearest neighbours has 4 Ge at 2.54 Å, 4 Al at 2.63 Å and 4 Mn at 2.76 Å. By the cell's stress and the host's bulk modulus, each atom of Cr would swell the crystal by 0.6 Å³, or 4% of a mean atom's volume. The Cr has a moment of 1.78 μB, along the host's. It changes the crystal's net moment by −0.83 μB.", "On Al the Cr would change the volume by −0.1 Å³, has a moment of 3.19 μB against the host's, and has 5 Ge at 2.56 to 2.70 Å and 4 Mn at 2.64 Å. On Ge it would change the volume by +0.1 Å³, has a moment of 2.97 μB against the host's, and has 4 Mn at 2.46 Å and 5 Al at 2.68 Å.", "No site between the atoms was calculated. Each cell was relaxed again after the Cr had been pushed 0.3 Å off its place, so that no symmetry could hold it. That gained no more than 0.02 eV. A lower form may still have been missed. Zero-point motion and the entropy of vibrations are left out."]}, "run_times": {"this_property": ["Choice of a supercell: 4 s on 16 vCPUs (AMD EPYC).", "r²SCAN single point (6 atoms, 1,536 k-points, spin-polarised): 21 s on 4 vCPUs (Intel Xeon 6975P-C).", "r²SCAN single point, 2 runs (6 atoms, 1,536 k-points, spin-polarised): 19 to 20 s each on 4 vCPUs (AMD EPYC).", "r²SCAN single point, 9 runs (48 atoms, spin-polarised): from 20 s (3×3×3 k-mesh) to 2.2 min (192 k-points) on 16 vCPUs (AMD EPYC), summing to 10 min.", "r²SCAN relaxation in a fixed cell, 9 runs (48 atoms, 3×3×3 k-mesh, spin-polarised): from 32 s (3 steps) to 2.0 min (5 steps) on 16 vCPUs (AMD EPYC), summing to 10 min.", "Together these used 5.4 vCPU-hours.", "Its runs, timed or not, include those on the perfect crystal, but not any shared ones behind its elements' energies and its competing phases."]}}